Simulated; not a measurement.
{"formula": "BaAuGa2Ge", "space_group": "I-4m2", "property": "plasma frequency and Fermi velocity", "method": {"name": "r²SCAN", "program": "The DFT code and BoltzTraP2 26.3.1", "known_error": "In our tests on 28 metals, its plasma frequencies missed the measured ones by 13% in the median and were mostly too high, most of all in the magnets Fe and FeSn, at 1.7 and 2.6 times the measured."}, "notes": ["BoltzTraP2 interpolated the bands from 1066 irreducible k-points. The sums over the Fermi surface are at 300 K, without spin–orbit coupling. The plasma frequency is Drude's, unscreened. All electrons are taken to have one mean free path λ, which isn't calculated. Correlations that make electrons heavier are left out."], "values": {"plasma_frequency_eV": 3.59, "rms_fermi_velocity_1e5_m_per_s": 5.72, "resistivity_times_mean_free_path_1e-16_ohm_m2": 22.8, "lowest_plasma_frequency_eV": 2.5, "highest_plasma_frequency_eV": 4.03, "resistivity_times_mean_free_path_along_best_axis_1e-16_ohm_m2": 19.0, "resistivity_times_mean_free_path_along_worst_axis_1e-16_ohm_m2": 38.3}, "structure": {"cell": {"a": 4.625, "c": 10.671}, "sites": [["Ba", "2a", 0, 0, 0], ["Au", "2c", 0, 0.5, 0.25], ["Ga", "4e", 0, 0, 0.3758], ["Ge", "2d", 0, 0.5, 0.75]], "relaxed_in": "r²SCAN", "starting_structure": "a calculated one from the Alexandria database"}, "ground_state": {"method": "r²SCAN", "program": "dft", "energy_above_hull_meV_per_atom": 75, "magnetic_order": "none"}, "notes_on_the_results": {"notes": ["The plasma frequency is 4.03 eV in the ab plane and 2.50 along c, with a root mean square of 3.59. On their own k-mesh, these sums have 0.34 states per eV and atom at the Fermi level.", "The resistivity times λ is 19.0 × 10⁻¹⁶ Ω m² in the ab plane and 38.3 along c, with a harmonic mean of 22.8.", "The remaining notes are on the crystal's structure and ground state.", "The crystal lies 75 meV per atom above another structure of this formula, one built by analogy with a form of BaAuIn₂Ge, in space group I4mm."]}, "run_times": {"this_property": ["r²SCAN single point with band energies, 5 runs (5 atoms, 400 k-points): from 18 s (bands at 66 k-points) to 54 s (bands at 320 k-points) on 4 vCPUs (Intel Xeon), summing to 3.6 min.", "r²SCAN single point with band energies, 2 runs (5 atoms, 400 k-points): 15 s (bands at 1,066 k-points) and 16 s (bands at 399 k-points) on 16 vCPUs (Intel Xeon).", "BoltzTraP2, band interpolation and Boltzmann transport, 4 runs (5 atoms): from 6 s (3 bands, 66 irreducible k-points) to 14 s (4 bands, 1,066 irreducible k-points) on 4 vCPUs (AMD EPYC), summing to 36 s.", "Together these used 25 vCPU-minutes."]}}